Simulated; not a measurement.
{"formula": "MnAgZn4", "space_group": "P4/mmm", "property": "altermagnetism and spin splitting", "method": {"name": "r²SCAN", "program": "dft", "known_error": "Its classing of a given order agreed with a second analysis for all 137 antiferromagnets in our tests, so it is as sure as the calculated order and structure."}, "notes": ["The remaining notes are on the crystal's structure and ground state.", "r²SCAN can give a metal moments that are too large, or that the real one lacks, and can choose the wrong order."], "caution": "The crystal's structure or ground state is in some doubt; see the notes after the results.", "values": {"is_altermagnet": false, "largest_spin_moment_within_a_sphere_μB": 3.84}, "structure": {"cell": {"a": 2.838, "c": 10.904}, "sites": [["Mn", "1a", 0, 0, 0], ["Ag", "1d", 0.5, 0.5, 0.5], ["Zn", "2g", 0, 0, 0.3231], ["Zn", "2h", 0.5, 0.5, 0.165]], "relaxed_in": "r²SCAN", "starting_structure": "a calculated one from the Alexandria database"}, "ground_state": {"method": "r²SCAN", "program": "dft", "energy_above_hull_meV_per_atom": 36, "magnetic_order": "antiferromagnetic", "kind_of_order_is_decided_in_this_method": false}, "notes_on_the_results": {"notes": ["In the calculated order, spins are parallel out to 10.23 Å, and opposed in all of the Mn–Mn pairs at 10.90 Å and in all at 11.27 Å. The real crystal's pattern can be another.", "It isn't an altermagnet, since a translation takes one spin's atoms to the other's, which makes the two spins' bands the same at every k-point. None of the orders that were searched is one.", "The remaining notes are on the crystal's structure and ground state.", "The magnetic order is undecided, since the lowest states are too close to rank with confidence."]}}